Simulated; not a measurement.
{"formula": "Hg2TcCl8", "space_group": "C2/m", "property": "magnetic ordering temperature, exchange couplings and magnons", "method": {"name": "r²SCAN+rVV10 fit to collinear orders' energies, with a classical Monte Carlo", "program": "The DFT code and UppASD 6.0.2", "known_error": "On insulators in our tests, it came within a quarter of the measured ordering temperature for 8 of 17, and was mostly too high."}, "notes": ["The couplings are from the energies of collinear orders, with the relaxed crystal held. 10 runs were made, in cells of up to 22 atoms. The k-meshes have 18 points.", "The magnons are from linear spin-wave theory without anisotropy.", "The Curie–Weiss temperature is much rougher than an ordering temperature, and can have the wrong sign where couplings compete.", "A coupling's neighbours are the number of such pairs that an atom of its first site has, on average.", "With the same couplings, quantum spins S would have mean-field and Curie–Weiss temperatures (S + 1)/S times as large as these classical ones.", "The values leave out spin–orbit coupling.", "The remaining notes are on the crystal's structure and ground state.", "Without a U, the gap in r²SCAN+rVV10 of a compound with moments on an open d shell can be several times too narrow.", "r²SCAN+rVV10 can choose the wrong magnetic order, or give one to a crystal that really has none."], "structure": {"cell": {"a": 11.59, "b": 7.85, "c": 6.358, "beta": 90.3}, "sites": [["Hg", "4g", 0, 0.2788, 0], ["Tc", "2c", 0, 0, 0.5], ["Cl", "4i", 0.1194, 0, 0.8039], ["Cl", "4i", 0.3616, 0, 0.152], ["Cl", "8j", 0.118, 0.2126, 0.3522]], "relaxed_in": "r²SCAN+rVV10", "starting_structure": "a calculated one from the Alexandria database"}, "values": {"neel_temperature_K": 26, "mean_field_temperature_K": 62, "curie_weiss_temperature_K": -64, "model_keeps_the_order": true, "magnon_bandwidth_meV": 11, "fastest_magnon_speed_km_per_s": 9.7, "slowest_magnon_speed_km_per_s": 1.5, "mean_spins_with_what_they_induce_μB": {"Tc": 3.0}, "chief_couplings": [{"pair": "Tc–Tc", "distance_Å": 6.36, "neighbours": 2, "spins": "opposed", "J_meV": -7.04}, {"pair": "Tc–Tc", "distance_Å": 7.0, "neighbours": 4, "spins": "opposed", "J_meV": -0.55}, {"pair": "Tc–Tc", "distance_Å": 7.85, "neighbours": 2, "spins": "parallel", "J_meV": -0.16}]}, "ground_state": {"method": "r²SCAN+rVV10", "program": "dft", "energy_above_hull_meV_per_atom": 29, "magnetic_order": "antiferromagnetic"}, "notes_on_the_results": {"notes": ["They are fitted to E = −Σ J e·e over pairs of unit vectors, so a positive J favours parallel spins. There are 3 couplings, out to 7.9 Å, which take in those of longer bonds. The fit misses the energies by 0.11 meV per spin, where those energies span 16 meV per spin.", "All of one atom's couplings add up to: Tc +16.0 meV. In such a sum each counts as positive where it favours this order. In the model, parallel spins lie 16 meV per spin above this order, with the structure held.", "In the model this order is stable against every small turn, so no spiral, canting or other order lies lower."]}, "run_times": {"this_property": ["r²SCAN+rVV10 single point, 10 runs (22 atoms, 18 k-points, spin-polarised): 9 to 17 s each on 16 vCPUs (Intel Xeon), summing to 2.1 min.", "UppASD, classical Heisenberg Monte Carlo temperature scan with the model's ground state and spin waves (2 spins and 8 couplings per cell, supercells of some thousands of spins): 23 s on 16 vCPUs (AMD EPYC).", "Together these used 40 vCPU-minutes."]}}